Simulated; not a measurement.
{"formula": "Cs3Zr2P5S18", "space_group": "Cc", "property": "orbital make-up of the electronic states", "method": {"name": "r²SCAN+rVV10, with Löwdin's projections of the states", "program": "our DFT code", "known_error": "In our tests on 61 crystals, our DFT code and VASP agreed within 0.05 eV on a centre and 1 point on a share nine times in ten, but another choice of orbitals often changes a share by 10 to 60% of itself, and typically moves a centre by 0.1 eV, or by 0.3 for an early metal's d and 0.7 for a metal's p."}, "notes": ["Our DFT code projects the states on free atoms' orbitals, made orthogonal by Löwdin's method, and our own script averages over energy, so counts and shares are approximate.", "A shell's centre is the mean energy of the middle 80% of its filled states, over all its element's atoms, and its marks are the means around their 10% and 90% points. Its count includes its share of the bonds, so a formally empty shell has one too.", "Energies are from the valence-band top, and states are counted down to −17 eV. A shell may have gaps between its marks, so its centre is a mean and needn't be a level. Weight in a distant band can pull a mark far out, and the centre too.", "The shares of the highest filled and the lowest empty state are means over any states that are degenerate with them. Those within 0.3 eV can differ, since a flatter band nearby can outweigh that state.", "The rest of the states lies in shells that aren't named, such as most elements' outer s, or in no orbital, as between the atoms. Most metals' empty p shells aren't projected on, so their neighbours' counts and shares take in part of that weight.", "The empty d shell of Cs isn't projected on, so the other atoms' shares take in part of that weight.", "These states are calculated without spin–orbit coupling, which would split Cs 5p.", "The remaining notes are on the crystal's structure and ground state.", "The gap in r²SCAN+rVV10 is typically 20 to 30% too narrow, by our tests."], "values": {"filled_shells": {"Cs 5p": {"electrons_per_atom": 6.0, "centre_eV": -7.25, "lower_mark_eV": -7.4, "upper_mark_eV": -7.0}, "Zr 4d": {"electrons_per_atom": 2.6, "centre_eV": null, "lower_mark_eV": null, "upper_mark_eV": -0.8}, "P 3p": {"electrons_per_atom": 2.8, "centre_eV": null, "lower_mark_eV": null, "upper_mark_eV": -3.7}, "S 3p": {"electrons_per_atom": 4.6, "centre_eV": -2.16, "lower_mark_eV": -5.8, "upper_mark_eV": -0.4}}, "shares_within_0.3_eV_of_the_valence_band_top_percent": {"S 3p": 94, "Zr 4d": 2, "P 3p": 1, "the rest": 3}, "shares_within_0.3_eV_of_the_conduction_band_bottom_percent": {"Zr 4d": 60, "S 3p": 22, "P 3p": 4, "the rest": 15}, "shares_of_the_highest_filled_state_percent": {"S 3p": 95, "Zr 4d": 2, "P 3p": 1, "the rest": 3}, "shares_of_the_lowest_empty_state_percent": {"Zr 4d": 62, "S 3p": 20, "P 3p": 3, "the rest": 14}}, "structure": {"cell": {"a": 9.337, "b": 9.934, "c": 34.021, "beta": 94.42}, "sites": [["Cs", "4a", 0, 0.0974, 0], ["Cs", "4a", 0.0093, 0.3961, 0.205], ["Cs", "4a", 0.4231, 0.1349, 0.891], ["Zr", "4a", 0.0641, 0.0829, 0.7909], ["Zr", "4a", 0.4548, 0.2948, 0.0997], ["P", "4a", 0.0303, 0.2432, 0.8752], ["P", "4a", 0.0373, 0.1453, 0.6948], ["P", "4a", 0.0937, 0.2769, 0.5152], ["P", "4a", 0.1607, 0.4667, 0.0806], ["P", "4a", 0.2401, 0.1945, 0.3104], ["S", "4a", 0.0232, 0.1841, 0.3052], ["S", "4a", 0.0355, 0.0413, 0.8666], ["S", "4a", 0.1058, 0.3193, 0.9259], ["S", "4a", 0.1192, 0.3146, 0.8266], ["S", "4a", 0.1317, 0.4918, 0.5191], ["S", "4a", 0.1495, 0.2533, 0.7383], ["S", "4a", 0.158, 0.1092, 0.6485], ["S", "4a", 0.1636, 0.2648, 0.0869], ["S", "4a", 0.1631, 0.2252, 0.4641], ["S", "4a", 0.1917, 0.1822, 0.5629], ["S", "4a", 0.2946, 0.3592, 0.2798], ["S", "4a", 0.3025, 0.2075, 0.3715], ["S", "4a", 0.3202, 0.0172, 0.291], ["S", "4a", 0.3576, 0.4617, 0.6004], ["S", "4a", 0.3622, 0.2535, 0.1708], ["S", "4a", 0.3828, 0.2475, 0.0242], ["S", "4a", 0.4858, 0.4722, 0.7227], ["S", "4a", 0.4959, 0.0384, 0.11]], "relaxed_in": "r²SCAN+rVV10", "starting_structure": "a measured one from the Crystallography Open Database"}, "ground_state": {"method": "r²SCAN+rVV10", "program": "our DFT code", "energy_above_hull_meV_per_atom": 0, "magnetic_order": "none"}, "notes_on_the_results": {"notes": ["Part of Zr 4d lies far down, among the s bands, which pull its lower mark down to −9.6 eV, and can pull its centre too, which comes out at −2.76 eV, so neither is given as a value.", "Part of P 3p lies far down, among the s bands, which pull its lower mark down to −12.9 eV, and can pull its centre too, which comes out at −7.47 eV, so neither is given as a value.", "The highest energy at which Cs 5p holds most of the states is −7.01 eV, with no empty range between that and the next filled states."]}, "run_times": {"this_property": ["Our DFT code, r²SCAN+rVV10 single point with density of states (56 atoms, 48 k-points, 192-point k-mesh for the density of states): 15 min on 16 vCPUs (AMD EPYC)."]}}